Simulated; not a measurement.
{"film": "amorphous In–Sn–Zn oxide (In:Sn:Zn = 1:1:1)", "defect": "one H in an oxygen vacancy", "method": "Plane-wave PAW DFT in our DFT code, at the one k-point (¼, ¼, ¼) and at the film's own fixed lattice. r²SCAN found the structures, with the middle of a smooth cutoff at 330 eV in the searches and then at 540 eV. HSE06, DD-PBE0 and HISS are single points at those structures, at 510 eV. DD-PBE0 has 1/ε∞ = 0.256 of exact exchange, by the film's calculated ε∞, and HISS is a double range-separated hybrid. An even number of electrons was relaxed without spin, and then tested for a lower magnetic state in r²SCAN, but in the hybrids only at saddles with a narrow gap. \"HSE06, relaxed\" is no single point, but has each structure converged again in HSE06. At each charge DFT relaxed starting structures about the site, and for a full shell that stayed there a learned potential proposed more. The lowest form at the site was taken, which needn't be the lowest in the cell. Where hops were searched, it then settled, step by step, into any lower minimum that it reaches with its electrons kept, either over less than 0.2 eV or, if that minimum is no hop away, by a way no higher than its lowest hop. Values are for the settled form unless they say otherwise. Only forms with the H on metal were searched, and a hydroxyl beside trapped electrons may lie lower, as one did by 1.1 eV in r²SCAN in a cell of amorphous SnO₂. Further electrons count as the defect's if a metal within 4.2 Å of the H has a good share of them, so their trap may be a new bond beside it. Some starts at −1 moved metals, an O or the H by 1 to 3 Å to make room for one, and how fast such a form arises is unknown. The learned potential followed up only the first round of those starts, and only where that gave a new or lower form. A formation energy has the Fermi level at the conduction edge, counts O from ½O₂ and H from ½H₂ at rest, and has Kumagai and Oba's correction for a charge's images. A level (q/q′) is the Fermi level at which those charges tie. Levels are counted from the same method's conduction edge in the perfect cell, with its atoms at rest, so a negative one is in the gap and a positive one in the band. A hop moves an O or H by over 1.5 Å to another site, or changes what an H is bonded to. It keeps any trapped electrons at every minimum and saddle on its way, and in r²SCAN has a barrier back of at least 0.15 eV. Its barrier is r²SCAN's highest saddle over the start, with no zero-point energy or correction for images. Where it has several, those within 0.1 eV of that one were tested too, and some lower ones, as where its prefactor is large. Its rate adds the waiting time over any of them that lengthens the wait by a quarter or more in some method. An untested one may still be the slowest. A rate is along that one way, and counts no time in any minimum but the start. A hop's end may fall further. A single hop may be undone, so these aren't the activation energies of diffusion. Rates are from harmonic transition-state theory with quantum modes and no thermal expansion, times Skodje and Truhlar's tunnelling factor for a parabolic barrier. A prefactor is one saddle's rate divided by exp(−barrier/kT), so it includes the zero-point energy, which the barrier leaves out. Every method's rate has r²SCAN's prefactor, in which any other mode within 15 cm⁻¹ of zero counts as 15. A site that has no such form, as one that traps nothing, has no value. A hop is a site's lowest of its sort in r²SCAN, even where the defect would sooner ionise. A site has no value where none of that sort was converged, and may have none where its search suggests a lower one, so those that have one needn't be typical. Nor has it one in a method in which the hop is shallow, with a filled level at its start or a counted saddle over the conduction edge or within 0.3 eV of it. Two sites of a cell that give the same values, as where they lead to one form, count once. Each quantity is over the sites that have it in all the methods shown, and a method that lacks over a fifth of its sites isn't shown. Sites are grouped by the metals about the vacant site, the hydroxyl's O or the hydride, and for a level about the O that was taken out.", "film's_making": "The film is modelled by 6 cubic and periodic cells of 150 atoms, with no surface and no hydrogen of their own. They're fully oxidised (In at +3, Sn at +4, Zn at +2), so no cation dopes them, and they have no carriers. A learned potential cooled each from a melt, at 30 K/ps from 1,900 to 700 K, at no pressure. Its cations began mixed at random, and cells so small can't show whether they would separate. 1 more of this film's cells was dropped for beginning to crystallise. r²SCAN relaxed the cells to zero pressure, though a cube keeps a shear stress, mostly of 1 to 2 GPa, and aged them: it put a vacancy (neutral, and +2) or a proton at each O, or a hydride beside each metal atom, relaxed, undid that and relaxed again, and kept forms that were over 0.04 eV lower with no O–O or metal–metal bond. A wider search can still find lower ones. A sputtered or ALD film isn't made so, and its structure may differ.", "known_errors": {"levels": "A random sample of defects was repeated, across some tens of amorphous oxides of In or Sn with various other cations. At the same structures, 34 r²SCAN levels differed in VASP by 0.03 eV, and 70 formation energies by 0.05 (root mean squares; 2 and 4% of the gap). From each method's conduction edge, 136 levels lay on average 0.53 eV higher in r²SCAN than in the RPA with G₀W₀'s edge, and 0.38 higher in HSE06 (20 and 14% of G₀W₀'s gap). DD-PBE0's and HISS's differed from the RPA's by 2 and 4% of it (root mean squares), though their gaps are 19 and 23% wider. None of those was a one-electron level, or that of a hydroxyl's own search. The following tests are of the same methods in amorphous In–Ga–Zn oxides, and not in this film. At 34 sites r²SCAN's search was repeated with twice the effort and another seed. Of their 60 forms, 49 kept their energy within 0.05 eV. Seven came out lower, by up to 0.4 eV (about 30% of r²SCAN's gap), and four higher, by up to 0.75. Forms in five compositions were relaxed again in cells eight times as large, in r²SCAN at the lower cutoff and with no new search. Some bare vacancies then gave their electrons to the band, and fell by 0.4 to 1.5 eV (30% of r²SCAN's gap or more), so the small cell can hold forms that a film wouldn't. They were all three neutral ones whose filled level lay within 0.3 eV of the conduction edge, three of 13 from there to 0.7, and seven of nine at +1 within 0.6, but none of 13 deeper forms. With electrons kept at the defect, 39 levels moved by 0.05 eV (root mean square; 4% of that gap), and 81 formation energies by 0.06, but 20 others, in which more than five atoms move over 0.5 Å, by 0.18 (15%). Those tests were made before starts that rearrange the film were added at −1. With about twice the starts, that form's energy then stayed within 0.05 eV at 11 of 16 sites, fell at two, by up to 0.7 eV (about half of r²SCAN's gap), and rose at three, by up to 0.5. In cells eight times as large, 20 forms with two electrons trapped beside one H were relaxed again too. Five of the nine whose filled level lay over r²SCAN's conduction edge or within 0.3 eV of it gave them to the band, but none of 11 deeper ones. With their electrons kept, their levels moved by 0.05 eV (root mean square; 3% of r²SCAN's gap).", "hops": "A random sample of defects was repeated, across some tens of amorphous oxides of In or Sn with various other cations. At the same structures, 55 r²SCAN barriers differed in VASP by 0.04 eV (root mean square; 5% of their mean). Against the RPA at the same structures, 227 barriers differed by 14% of their mean in r²SCAN, 8% in HSE06, 7% in DD-PBE0 and 18% in HISS (root mean squares). On average r²SCAN's were 7% lower, and HISS's 7% higher. The following tests are of the same methods in amorphous In–Ga–Zn oxides, and not in this film. At 34 sites r²SCAN's search was repeated with twice the effort and another seed. Of their 50 lowest barriers, 37 stayed within 0.05 eV. The rest moved by a median of 24%, and three several-fold, mostly as the defect began in another form. At the full cutoff and with opposite finite differences, 12 hops' r²SCAN prefactors moved by 0.08 of a decade (root mean square; 20%), but the harmonic approximation itself wasn't tested. Converged again in cells eight times as large, in r²SCAN at the lower cutoff, 61 barriers moved by 0.10 eV (root mean square; 12% of their mean), and most where the defect rearranges the film widely. Nine more had saddles whose filled level lay over r²SCAN's conduction edge or within 0.3 eV of it, and at least four of those ionised. Even with their electrons kept at the defect, the nine fell by 25% on average (17% in HSE06 at those structures), and two by over 75%."}, "lab_check": {"levels": "Nothing that this method gives for defects in this film has been checked against measurements. Against six measured amorphous oxides with Sn or Mg, HSE06's gaps were on average 31% too narrow, and HISS's and DD-PBE0's 12 and 15% off (root mean squares). What follows is of the same method in oxides of In, Ga and Zn alone. We found no measured thermodynamic level or formation energy of this defect in an amorphous film, so those and their trends with composition are unchecked. In crystalline ZnO, r²SCAN makes H on an O site a shallow donor, as is observed. Five of hydrogen's harmonic wavenumbers in crystalline ZnO and In₂O₃ were 5.3% from measured ones in r²SCAN (root mean square, with the stretches' anharmonicity taken out), which just misses our bar of 5%. This defect's two were 8% low and 5% high. HSE06's gap of amorphous InGaZnO₄ is 21% under measured ones, and DD-PBE0's and HISS's are 8 to 9% over.", "hops": "Nothing that this method gives for defects in this film has been checked against measurements. Against six measured amorphous oxides with Sn or Mg, HSE06's gaps were on average 31% too narrow, and HISS's and DD-PBE0's 12 and 15% off (root mean squares). What follows is of the same method in oxides of In, Ga and Zn alone. We found no measured barrier or rate that is known to be this defect's, so these values are unchecked. Models of films' anneals and transistors' drift that were built on like calculations have missed their tests against measurements."}, "density_g/cm³": 6.49, "sites": "12 in 6 cells, each chosen at random, apart from its cell's others", "mean_gap_eV": {"HSE06": 2.08, "DD-PBE0": 2.83, "HISS": 3.01, "HSE06, relaxed": 2.16}, "other_sites_by_their_stable_charge_at_the_conduction_edge,_before_any_hop": {"HSE06": {"+1": 12}, "DD-PBE0": {"+1": 11, "−1": 1}, "HISS": {"+1": 10, "−1": 2}, "HSE06, relaxed": {"+1": 11}}, "the level (+1/−1) from the conduction edge, in eV": {"sites": 11, "mean": {"DD-PBE0": 0.41, "HISS": 0.4, "HSE06, relaxed": 0.68}, "standard_deviation": {"HSE06": 0.37, "DD-PBE0": 0.37, "HISS": 0.44, "HSE06, relaxed": 0.37}, "least": {"HSE06": 0.13, "DD-PBE0": -0.2, "HSE06, relaxed": 0.09}, "most": {"HSE06": 1.3, "DD-PBE0": 0.98, "HISS": 1.12, "HSE06, relaxed": 1.25}, "note": "At 1 of the film's sites the form at charge −1 lies over 1 eV above another trap that its search found, and such sites raise the mean. At 10 of those 11 sites it rests on a form that is shallow in r²SCAN, with a filled level over the conduction edge or within 0.3 eV of it, and half or more of such forms ionised in a larger cell of an In–Ga–Zn oxide."}, "the level (+1/−1) from the conduction edge once each charge has made the most downhill of its lowest few hops, if any, in eV": {"sites": 10, "mean": {"HSE06": 0.92, "DD-PBE0": 0.59, "HISS": 0.52, "HSE06, relaxed": 0.87}, "standard_deviation": {"HSE06": 0.3, "DD-PBE0": 0.3, "HISS": 0.38, "HSE06, relaxed": 0.3}, "least": {"HSE06": 0.52, "HISS": -0.05}, "most": {"HSE06": 1.37, "DD-PBE0": 1.04, "HISS": 1.12, "HSE06, relaxed": 1.33}, "note": "At 1 of the film's sites the form at charge −1 lies over 1 eV above another trap that its search found, and such sites raise the mean. At 9 of those 10 sites it rests on a form that is shallow in r²SCAN, with a filled level over the conduction edge or within 0.3 eV of it, and half or more of such forms ionised in a larger cell of an In–Ga–Zn oxide."}, "the formation energy at charge +1, in eV": {"sites": 12, "mean": {"HSE06": 2.92, "DD-PBE0": 3.25, "HISS": 3.57, "HSE06, relaxed": 2.97}, "standard_deviation": {"HSE06": 0.26, "DD-PBE0": 0.26, "HISS": 0.32, "HSE06, relaxed": 0.25}, "least": {"HSE06": 2.47, "DD-PBE0": 2.8, "HISS": 3.13, "HSE06, relaxed": 2.54}, "most": {"HSE06": 3.47, "DD-PBE0": 3.81, "HISS": 4.34, "HSE06, relaxed": 3.53}}, "the formation energy at charge −1, in eV": {"sites": 11, "mean": {"HSE06": 4.37, "DD-PBE0": 4.07, "HISS": 4.37, "HSE06, relaxed": 4.32}, "standard_deviation": {"HSE06": 0.79, "DD-PBE0": 0.8, "HISS": 0.94, "HSE06, relaxed": 0.79}, "least": {"HSE06": 3.35, "DD-PBE0": 3.04, "HISS": 3.1, "HSE06, relaxed": 3.31}, "most": {"HSE06": 5.48, "DD-PBE0": 5.19, "HISS": 5.68, "HSE06, relaxed": 5.44}, "note": "At 1 of the film's sites the form at charge −1 lies over 1 eV above another trap that its search found, and such sites raise the mean. At 10 of those 11 sites it rests on a form that is shallow in r²SCAN, with a filled level over the conduction edge or within 0.3 eV of it, and half or more of such forms ionised in a larger cell of an In–Ga–Zn oxide."}, "the trapped electrons' Kohn–Sham level, where it's the highest filled one, at charge −1, from the conduction edge, in eV": {"sites": 11, "mean": {"DD-PBE0": -1.36, "HISS": -1.2, "HSE06, relaxed": -0.76}, "standard_deviation": {"HSE06": 0.29, "DD-PBE0": 0.3, "HSE06, relaxed": 0.28}, "least": {"DD-PBE0": -1.76, "HISS": -1.65, "HSE06, relaxed": -1.12}, "most": {"HSE06": -0.13, "DD-PBE0": -0.8, "HISS": -0.53, "HSE06, relaxed": -0.22}, "note": "It leaves out any site whose level is buried in the valence band in one of these methods, and so may be too shallow. At 10 of those 11 sites it rests on a form that is shallow in r²SCAN, with a filled level over the conduction edge or within 0.3 eV of it, and half or more of such forms ionised in a larger cell of an In–Ga–Zn oxide."}, "the energy of filling the same site's vacancy from H₂, from charge 0 to +1, for each H and with electrons at the conduction edge, in eV": {"sites": 11, "mean": {"HSE06": -0.44, "DD-PBE0": -0.13, "HISS": -0.3, "HSE06, relaxed": -0.38}, "standard_deviation": {"HSE06": 0.39, "DD-PBE0": 0.4, "HISS": 0.48, "HSE06, relaxed": 0.38}, "least": {"HSE06": -1.21, "DD-PBE0": -0.94, "HISS": -1.27, "HSE06, relaxed": -1.13}}, "the energy of filling the same site's vacancy from H₂, from charge +2 to +1, for each H and with electrons at the conduction edge, in eV": {"sites": 10, "mean": {"HSE06": -0.24, "DD-PBE0": -0.58, "HSE06, relaxed": -0.26}, "standard_deviation": {"DD-PBE0": 0.48, "HISS": 0.55}, "most": {"HSE06": 0.36, "DD-PBE0": 0.02, "HISS": -0.08, "HSE06, relaxed": 0.33}}, "log10 of the rate per second of the lowest hop found at charge +1 (from H on metal to a hydroxyl), at 100 °C": {"sites": 12, "mean": {"HSE06": -1.7, "DD-PBE0": -2.0, "HISS": -4.8, "HSE06, relaxed": -1.6}, "standard_deviation": {"HSE06": 4.9, "DD-PBE0": 4.9, "HISS": 4.6, "HSE06, relaxed": 4.9}}, "log10 of the rate per second of the lowest hop found at charge +1 (from H on metal to a hydroxyl), at 250 °C": {"sites": 12, "mean": {"HSE06": 2.6, "DD-PBE0": 2.4, "HISS": 0.3, "HSE06, relaxed": 2.6}, "standard_deviation": {"HSE06": 3.5, "DD-PBE0": 3.5, "HISS": 3.2, "HSE06, relaxed": 3.5}}, "log10 of the rate per second of the lowest hop found at charge +1 (from H on metal to a hydroxyl), at 400 °C": {"sites": 12, "mean": {"HSE06": 5.0, "DD-PBE0": 4.9, "HISS": 3.3, "HSE06, relaxed": 5.1}, "standard_deviation": {"HSE06": 2.7, "DD-PBE0": 2.7, "HISS": 2.5, "HSE06, relaxed": 2.7}}, "log10 of the rate per second of the lowest hop found at charge +1 (H moves among the metals), at 100 °C": {"sites": 7, "mean": {"HSE06": -13.9, "DD-PBE0": -14.0, "HISS": -15.9, "HSE06, relaxed": -13.8}, "standard_deviation": {"HSE06": 6.4, "DD-PBE0": 6.5, "HISS": 7.2, "HSE06, relaxed": 6.4}}, "log10 of the rate per second of the lowest hop found at charge +1 (H moves among the metals), at 250 °C": {"sites": 7, "mean": {"HSE06": -6.1, "DD-PBE0": -6.1, "HISS": -7.5, "HSE06, relaxed": -6.0}, "standard_deviation": {"HSE06": 4.6, "DD-PBE0": 4.6, "HISS": 5.1, "HSE06, relaxed": 4.6}}, "log10 of the rate per second of the lowest hop found at charge +1 (H moves among the metals), at 400 °C": {"sites": 7, "mean": {"HSE06": -1.7, "DD-PBE0": -1.8, "HISS": -2.8, "HSE06, relaxed": -1.7}, "standard_deviation": {"HSE06": 3.6, "DD-PBE0": 3.6, "HISS": 4.0, "HSE06, relaxed": 3.6}}}